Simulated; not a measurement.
{"formula": "Sc2MgAg2", "space_group": "P4/mbm", "property": "phonon-limited electrical resistivity", "method": {"name": "An attempt at harmonic phonons and their coupling to the electrons by linear response in r²SCAN, without spin–orbit coupling", "program": "dft", "known_error": "In our tests, several metals that have been made had an imaginary phonon in PBEsol, and of the 48 that didn't, three had one in r²SCAN."}, "structure": {"cell": {"a": 7.77, "c": 3.461}, "sites": [["Sc", "4g", 0.1638, 0.6638, 0], ["Mg", "2b", 0, 0, 0.5], ["Ag", "4h", 0.3681, 0.8681, 0.5]], "relaxed_in": "r²SCAN", "starting_structure": "a calculated one from the Alexandria database"}, "values": {"resistivity_300K_microohm_cm": null}, "ground_state": {"method": "r²SCAN", "program": "dft", "energy_above_hull_meV_per_atom": 8, "magnetic_order": "none"}, "notes_on_the_results": {"notes": ["No value is given. In r²SCAN it has an imaginary harmonic phonon, of 3.9i meV at q = (0, 0, 0.5) in the reciprocal axes of the cell that is given. The crystal may distort, or be held by its atoms' own motion, or the functional may be wrong. A mode this small can also come from too few k-points. In that phonon, Ag has 62% of the atoms' mean square displacement and Sc 38%. That displacement is 62% along c and 38% in the plane of a and b. Of the mean square motion between Ag and its nearest neighbours (Mg, Sc and Ag), nearly all is across the bonds."]}, "run_times": {"this_property": ["r²SCAN single point, 2 runs (10 atoms): 4 s (63 k-points) and 10 s (448 k-points) on 4 vCPUs (AMD EPYC).", "r²SCAN relaxation (10 atoms, 192 k-points, 2 steps): 4 s on 16 vCPUs (AMD EPYC).", "r²SCAN DFPT electron–phonon coupling with its ground state, Boltzmann resistivity and Eliashberg equations, stopped early after an imaginary phonon (10 atoms, 216 k-points, 8-point q-mesh): 2.2 min on 60 vCPUs (Intel Xeon).", "Together these used 2.2 vCPU-hours."]}}